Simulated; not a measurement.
{"material": "amorphous SiO₂/largely crystalline HfO₂ with an oxide layer of 75% Mo and 25% Gd", "family": "dipole layers between amorphous silica and largely crystalline hafnia", "design": {"dopant": "Mo", "codopant": "Gd", "share": 25}, "added_cations_1e14_per_cm2": {"Gd": 1.81, "Mo": 5.44}, "method": "Learned potentials made this structure. NEP89 quenched the two films, and PET-MAD relaxed them, and then, with every mass set to 25 u, melted the middle of the stack at 5000 K, held it at 3200 K for 4.5 ps, cooled it to 1400 K in 9 ps and then to 100 K, and relaxed it. r²SCAN in VASP at 420 eV (PAW, Γ point, dipole correction) then relaxed it for up to 12 steps, towards 0.12 eV/Å. Atoms tagged 0 stayed where the potentials put them, and those tagged 2 moved as one body. A threshold shift is the vacuum step of a blank, which is the same stack with a layer of HfO₂, less this stack's. The learned potential is poor for open 4f shells, so it melted Y in place of Gd, and only the DFT relaxation tells the two apart. There Gd is trivalent, with its 4f electrons held in the core, so their levels are left out of the gap. Our DFT code has no PAW file of Eu, Gd or Yb with 4f in the core, so VASP calculated these cells. The undoped ones are our DFT code's.", "check_against_measurements": "This method missed its check: for six elements, differences between mean shifts were 0.32 V off, where 0.25 was allowed and predicting no change gives 0.44. That supports a large change's direction, and not its size. The other quantities are unchecked. Measured with Gd alone, in other stacks: about −0.35 V from a cap of unknown dose, though +0.11 V without the gate's silicon overlayer (Caraveo-Frescas et al., Applied Physics Letters, 2012). No measured shift was compared for Mo.", "limits": "There is no silicon channel, gate metal or fixed charge, and the layer was put at the interface by hand. The potentials have no explicit long-range electrostatics. PET-MAD's energies favour large dipoles more than r²SCAN's do, so it probably exaggerates differences between layers. The slab's free faces can set its gap. The melt's height is fixed by an assumed volume for each oxide, which the added thickness mostly repeats.", "note": "This is one small glass. Its step scatters from glass to glass by 0.6 to 1.2 V, depending on the layer, so only the mean of many is a prediction. A state's shares are of its weight inside VASP's PAW spheres, and another division would give other shares.", "zero_of_the_shifts": "The blank only adds HfO₂ to HfO₂, which should shift nothing, yet its vacuum step lies 0.26 ± 0.05 V from that of the stack with no layer, for an unknown cause. So the zero of these shifts is unsure by about that much, and those from the blank were mostly more negative than the measured ones.", "threshold_shift_of_all_cells_V": {"mean": -0.372, "standard_error": 0.076, "cells": 127, "mean_from_the_stack_with_no_layer": -0.111}, "r2SCAN": {"vacuum_step_hafnia_less_silica_eV": -1.235, "slab_gap_eV": 2.607, "highest_filled_state_shares": {"O": 0.94, "Si": 0.0, "Hf": 0.06, "Gd": 0.0, "Mo": 0.0}, "lowest_empty_state_shares": {"O": 0.22, "Si": 0.0, "Hf": 0.04, "Gd": 0.01, "Mo": 0.72}, "threshold_shift_V": -0.66, "largest_force_left_eV_per_angstrom": 0.103, "dopants": {"Gd": {"effective_coordination_number": 6.01, "oxygen_bond_angstrom": 2.355, "share_of_its_oxygens_on_Si": 0.21, "share_of_its_oxygens_on_Hf": 0.29}, "Mo": {"effective_coordination_number": 4.17, "oxygen_bond_angstrom": 1.81, "share_of_its_oxygens_on_Si": 0.15, "share_of_its_oxygens_on_Hf": 0.48}}, "Si_O_Si_bridges": 45, "oxygens_on_one_Si": 6, "O_O_bonds": 0}, "structure_from_the_learned_potentials": {"cell_angstrom": [10.5, 10.5, 30.0], "elements": "O O O O Si Si O Si Si Si Si O O Si O O O O Si O O O Si O O O Si Si O Si Si Si Si O O O O Si O O O Si O Si O O O O Si O O O O O O Si Si O Si O O O O O Si O O O O Si O O Hf O O O O O O O O O O O O O O Hf O Hf O Hf O O Hf O O O O O Hf Hf O Hf O O O O O Hf O Hf Hf Hf O Hf O Hf O Hf O O O O O O Hf Hf Hf O Hf O O O Hf Hf Hf O O O O Hf Hf O Gd Mo Mo O O O O O O O O O O Mo Mo O O O O O O O O O O Mo Gd O Mo", "tags": "11100110101111110100100100100100010101110111101110000011010011101010010111211112112221122211221212112121222222211222121212121112221211212112111211111111111111111111111111111", "positions_angstrom": [[1.295, 3.486, 10.44], [2.773, 6.756, 12.772], [1.15, 4.618, 12.823], [1.158, 9.436, 7.089], [10.282, 9.322, 7.895], [6.704, 5.782, 12.306], [4.291, 8.884, 12.242], [3.871, 9.848, 6.403], [0.919, 3.252, 11.992], [7.702, 5.45, 6.355], [3.962, 0.164, 9.333], [6.583, 4.445, 13.259], [1.193, 6.11, 10.685], [9.188, 7.592, 12.72], [6.804, 9.602, 12.404], [1.96, 2.123, 12.496], [6.388, 6.367, 6.155], [0.664, 10.386, 11.832], [8.786, 3.986, 8.748], [4.925, 8.612, 6.233], [10.174, 4.784, 8.941], [4.45, 1.598, 8.725], [5.206, 7.167, 6.916], [8.952, 0.724, 10.699], [5.641, 7.363, 8.481], [8.546, 9.056, 5.315], [4.16, 7.29, 12.139], [4.771, 2.083, 7.211], [7.656, 3.997, 5.62], [1.118, 4.876, 9.621], [1.164, 9.407, 5.477], [3.706, 4.853, 7.811], [9.131, 0.048, 5.718], [4.874, 4.894, 8.928], [3.899, 6.18, 6.876], [8.298, 3.319, 10.122], [9.299, 10.493, 7.348], [8.619, 2.209, 11.269], [2.768, 0.066, 13.428], [8.214, 6.314, 12.52], [9.624, 7.906, 7.435], [9.942, 9.945, 10.881], [4.189, 6.851, 10.583], [7.394, 9.473, 13.935], [5.254, 9.987, 10.104], [0.422, 7.996, 5.069], [2.848, 0.368, 10.534], [6.559, 5.791, 10.677], [5.377, 6.247, 9.657], [3.931, 3.467, 6.98], [6.352, 2.299, 7.079], [4.395, 0.877, 6.168], [0.125, 0.099, 5.012], [2.744, 9.601, 5.218], [0.844, 9.711, 17.76], [2.15, 0.51, 12.031], [9.46, 7.758, 5.799], [9.206, 8.639, 11.486], [7.792, 2.586, 6.426], [8.871, 6.288, 5.579], [7.306, 2.152, 12.186], [8.186, 0.329, 14.333], [0.188, 7.066, 12.964], [8.246, 1.367, 5.436], [5.376, 9.972, 11.734], [8.867, 2.793, 7.637], [4.597, 2.745, 14.132], [2.251, 5.004, 8.51], [7.91, 5.144, 7.96], [1.341, 6.153, 12.311], [3.472, 9.816, 7.991], [0.026, 9.482, 9.457], [3.532, 5.274, 16.999], [8.382, 6.003, 21.321], [1.442, 9.517, 24.986], [1.028, 4.035, 20.003], [5.562, 9.718, 20.703], [5.257, 1.772, 18.882], [5.57, 2.488, 21.29], [6.685, 6.018, 24.988], [4.931, 0.826, 16.164], [8.424, 7.648, 19.233], [1.757, 7.766, 23.169], [9.5, 9.522, 24.936], [9.496, 6.026, 24.943], [6.885, 2.676, 16.92], [3.049, 2.604, 21.032], [5.537, 0.769, 24.557], [4.287, 4.276, 22.976], [8.129, 6.022, 23.466], [3.082, 9.546, 21.355], [4.465, 0.903, 20.802], [4.287, 0.769, 22.971], [7.013, 4.271, 23.173], [1.845, 6.022, 19.764], [7.012, 0.77, 23.172], [0.512, 3.049, 17.718], [4.243, 6.029, 24.934], [3.059, 0.581, 19.3], [4.204, 7.056, 16.519], [5.541, 4.27, 24.56], [7.127, 9.249, 19.491], [7.011, 7.77, 23.175], [9.737, 4.372, 20.908], [1.76, 0.769, 23.168], [9.539, 0.77, 22.982], [9.499, 2.52, 24.937], [6.686, 9.52, 24.988], [1.758, 4.273, 23.163], [2.875, 9.518, 23.452], [4.244, 9.521, 24.926], [2.014, 2.403, 19.132], [4.875, 8.943, 16.345], [0.294, 0.768, 24.563], [9.538, 4.273, 22.983], [5.537, 7.77, 24.561], [2.967, 9.767, 15.996], [0.295, 4.269, 24.564], [0.276, 9.506, 21.088], [0.292, 7.767, 24.567], [3.543, 4.691, 19.037], [1.441, 6.015, 24.987], [8.288, 9.366, 21.355], [1.442, 2.522, 24.98], [0.624, 1.117, 19.743], [6.224, 4.751, 19.883], [9.442, 0.658, 20.768], [2.878, 6.02, 23.455], [8.127, 9.52, 23.465], [4.244, 2.521, 24.925], [4.548, 4.103, 20.861], [6.686, 2.52, 24.984], [2.275, 4.505, 15.526], [7.007, 5.931, 17.481], [8.129, 2.52, 23.463], [1.706, 9.524, 19.701], [2.876, 2.522, 23.45], [9.156, 1.262, 16.812], [8.852, 2.559, 21.267], [9.54, 7.767, 22.982], [3.378, 6.017, 21.29], [4.406, 7.933, 20.857], [9.741, 7.707, 20.882], [4.286, 7.769, 22.973], [2.746, 1.658, 14.876], [5.543, 2.74, 12.629], [5.17, 2.24, 17.204], [5.063, 4.148, 16.443], [5.949, 9.211, 17.887], [3.17, 2.556, 17.279], [8.482, 2.921, 14.744], [8.556, 8.336, 14.006], [0.32, 10.438, 14.994], [0.676, 7.661, 19.423], [6.183, 9.059, 14.902], [5.487, 6.703, 12.884], [9.899, 2.715, 12.143], [0.681, 4.252, 16.455], [7.38, 5.941, 19.192], [0.598, 2.538, 15.184], [1.479, 5.511, 17.67], [3.114, 7.842, 19.368], [8.234, 0.337, 19.266], [6.101, 7.261, 20.026], [0.464, 6.06, 21.288], [4.698, 3.599, 11.462], [8.859, 4.887, 19.117], [9.632, 4.915, 15.995], [5.016, 0.984, 12.216], [1.207, 9.308, 16.084], [7.217, 4.438, 15.696], [0.93, 7.673, 15.757], [9.419, 1.498, 15.189]]}, "structure_after_r2SCAN": {"cell_angstrom": [10.5, 10.5, 30.0], "elements": "O O O O Si Si O Si Si Si Si O O Si O O O O Si O O O Si O O O Si Si O Si Si Si Si O O O O Si O O O Si O Si O O O O Si O O O O O O Si Si O Si O O O O O Si O O O O Si O O Hf O O O O O O O O O O O O O O Hf O Hf O Hf O O Hf O O O O O Hf Hf O Hf O O O O O Hf O Hf Hf Hf O Hf O Hf O Hf O O O O O O Hf Hf Hf O Hf O O O Hf Hf Hf O O O O Hf Hf O Gd Mo Mo O O O O O O O O O O Mo Mo O O O O O O O O O O Mo Gd O Mo", "tags": "11100110101111110100100100100100010101110111101110000011010011101010010111211112112221122211221212112121222222211222121212121112221211212112111211111111111111111111111111111", "positions_angstrom": [[1.259, 3.485, 10.438], [2.751, 6.788, 12.753], [1.155, 4.615, 12.808], [1.158, 9.436, 7.089], [10.282, 9.322, 7.895], [6.681, 5.81, 12.313], [4.31, 8.896, 12.214], [3.871, 9.848, 6.403], [0.909, 3.242, 11.994], [7.702, 5.45, 6.355], [3.963, 0.163, 9.322], [6.538, 4.463, 13.233], [1.175, 6.109, 10.678], [9.184, 7.615, 12.73], [6.824, 9.644, 12.366], [1.945, 2.098, 12.478], [6.388, 6.367, 6.155], [0.656, 10.372, 11.816], [8.786, 3.986, 8.748], [4.925, 8.612, 6.233], [10.178, 4.786, 8.909], [4.45, 1.598, 8.725], [5.206, 7.167, 6.916], [8.932, 0.723, 10.717], [5.641, 7.363, 8.481], [8.546, 9.056, 5.315], [4.145, 7.308, 12.128], [4.771, 2.083, 7.211], [7.656, 3.997, 5.62], [1.109, 4.876, 9.612], [1.164, 9.407, 5.477], [3.706, 4.853, 7.811], [9.131, 0.048, 5.718], [4.878, 4.899, 8.926], [3.899, 6.18, 6.876], [8.337, 3.328, 10.134], [9.299, 10.493, 7.348], [8.604, 2.21, 11.288], [2.795, 0.029, 13.369], [8.175, 6.353, 12.582], [9.624, 7.906, 7.435], [9.926, 9.942, 10.874], [4.182, 6.847, 10.578], [7.434, 9.569, 13.894], [5.257, 9.996, 10.087], [0.422, 7.996, 5.069], [2.839, 0.369, 10.504], [6.56, 5.817, 10.685], [5.375, 6.253, 9.657], [3.931, 3.467, 6.98], [6.352, 2.299, 7.079], [4.395, 0.877, 6.168], [0.125, 0.099, 5.012], [2.744, 9.601, 5.218], [0.734, 9.897, 17.721], [2.145, 0.489, 11.994], [9.46, 7.758, 5.799], [9.205, 8.621, 11.462], [7.792, 2.586, 6.426], [8.871, 6.288, 5.579], [7.276, 2.2, 12.177], [8.246, 0.436, 14.214], [0.169, 7.052, 12.965], [8.246, 1.367, 5.436], [5.385, 9.997, 11.716], [8.867, 2.793, 7.637], [4.549, 2.783, 14.117], [2.251, 5.004, 8.51], [7.91, 5.144, 7.96], [1.329, 6.155, 12.305], [3.472, 9.816, 7.991], [0.018, 9.494, 9.452], [3.521, 5.398, 16.95], [8.304, 6.166, 21.205], [1.378, 9.682, 24.858], [0.958, 4.19, 19.93], [5.477, 9.876, 20.582], [5.248, 1.806, 18.723], [5.495, 2.648, 21.12], [6.62, 6.184, 24.861], [4.706, 0.827, 16.05], [8.362, 7.815, 19.135], [1.692, 7.932, 23.041], [9.436, 9.687, 24.808], [9.432, 6.191, 24.816], [6.78, 2.609, 16.615], [2.989, 2.755, 20.944], [5.473, 0.934, 24.43], [4.223, 4.442, 22.848], [8.065, 6.188, 23.339], [3.006, 9.7, 21.248], [4.394, 1.062, 20.692], [4.222, 0.934, 22.843], [6.948, 4.436, 23.045], [1.767, 6.178, 19.673], [6.947, 0.936, 23.045], [0.478, 3.225, 17.639], [4.178, 6.194, 24.806], [2.98, 0.751, 19.207], [4.252, 7.134, 16.433], [5.477, 4.436, 24.433], [7.064, 9.411, 19.398], [6.947, 7.936, 23.048], [9.666, 4.523, 20.794], [1.696, 0.934, 23.041], [9.475, 0.936, 22.855], [9.434, 2.686, 24.81], [6.621, 9.686, 24.861], [1.693, 4.438, 23.036], [2.81, 9.684, 23.325], [4.18, 9.687, 24.798], [1.945, 2.575, 19.063], [4.855, 9.035, 16.254], [0.23, 0.934, 24.436], [9.474, 4.438, 22.856], [5.472, 7.935, 24.434], [2.862, 9.64, 15.976], [0.231, 4.435, 24.437], [0.188, 9.677, 20.962], [0.228, 7.933, 24.439], [3.461, 4.785, 18.974], [1.377, 6.181, 24.859], [8.214, 9.533, 21.242], [1.377, 2.688, 24.852], [0.559, 1.313, 19.688], [6.141, 4.92, 19.79], [9.367, 0.83, 20.652], [2.813, 6.186, 23.328], [8.063, 9.686, 23.337], [4.18, 2.687, 24.797], [4.475, 4.268, 20.763], [6.621, 2.686, 24.857], [2.276, 4.734, 15.466], [6.976, 6.087, 17.413], [8.065, 2.686, 23.336], [1.644, 9.685, 19.622], [2.812, 2.687, 23.323], [9.139, 1.439, 16.683], [8.773, 2.722, 21.166], [9.475, 7.933, 22.855], [3.3, 6.19, 21.175], [4.341, 8.1, 20.742], [9.672, 7.878, 20.77], [4.222, 7.934, 22.845], [2.662, 1.627, 14.837], [5.498, 2.77, 12.613], [5.074, 2.276, 17.059], [5.041, 4.235, 16.469], [5.874, 9.336, 17.81], [3.114, 2.683, 17.198], [8.499, 3.083, 14.621], [8.594, 8.429, 13.99], [0.426, 10.665, 14.938], [0.621, 7.826, 19.341], [6.226, 9.189, 14.874], [5.454, 6.714, 12.893], [9.895, 2.684, 12.175], [0.675, 4.419, 16.363], [7.33, 6.1, 19.135], [0.591, 2.735, 15.091], [1.467, 5.679, 17.614], [3.053, 8.014, 19.257], [8.177, 0.485, 19.15], [6.036, 7.435, 19.942], [0.364, 6.218, 21.163], [4.646, 3.628, 11.44], [8.798, 5.012, 19.02], [9.614, 5.067, 15.909], [5.001, 1.007, 12.188], [1.081, 9.391, 16.066], [7.183, 4.544, 15.652], [0.6, 7.794, 15.762], [9.433, 1.666, 15.06]]}, "run_times": ["melt and quench of 2 cells with the learned potential PET-MAD, 64 runs (173 atoms): 2,677 to 6,083 s each on 4 vCPUs (AMD EPYC, Intel Xeon).", "r²SCAN relaxation in VASP, 128 runs (173 atoms): 1,698 to 10,120 s each on 16 vCPUs (AMD EPYC, Intel Xeon).", "HSE06 single point in VASP, 4 runs (173 atoms): 1,449 to 2,208 s each on 16 vCPUs (AMD EPYC, Intel Xeon)."]}